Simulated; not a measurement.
{"formula": "SrAg2InS4", "space_group": "I-42m", "property": "electric field gradients and quadrupole couplings", "method": {"name": "r²SCAN", "program": "dft", "known_error": "In our tests on 74 crystals, 83 quadrupole couplings of various elements lay typically 10% from the measured ones, and within 25% four times in five, though small ones can be far off."}, "notes": ["The gradients are for atoms at rest. Vzz is the tensor's principal value of largest size. A coupling is the size of eQVzz/h, for the isotope's tabulated quadrupole moment Q (Stone, IAEA, INDC(NDS)-0833, 2021).", "Spin–orbit coupling is left out, which can move the gradients at and beside In. In our tests it moved some heavy elements' by next to nothing, and Bi's in Bi₂Se₃ by over half."], "caution": "Some of these results are doubtful; see the notes after them.", "values": {"sites": {"Ag": {"Vzz_1e21_V_per_m2": 12.5, "asymmetry": 0.0}, "Sr": {"Vzz_1e21_V_per_m2": -3.31, "asymmetry": 0.0, "isotope": "87Sr", "quadrupole_coupling_size_MHz": 24.4, "highest_NQR_line_MHz": 4.07}, "In": {"Vzz_1e21_V_per_m2": -2.0, "asymmetry": 0.0, "Vzz_axis": "along c", "isotope": "115In", "quadrupole_coupling_size_MHz": 37.4, "highest_NQR_line_MHz": 6.24}, "S": {"Vzz_1e21_V_per_m2": -10.8, "asymmetry": 0.24, "isotope": "33S", "quadrupole_coupling_size_MHz": 18.1, "highest_NQR_line_MHz": 9.13}}}, "structure": {"cell": {"a": 6.953, "c": 7.612}, "sites": [["Ag", "4d", 0, 0.5, 0.25], ["Sr", "2a", 0, 0, 0], ["In", "2b", 0, 0, 0.5], ["S", "8i", 0.2036, 0.2036, 0.3059]], "relaxed_in": "r²SCAN", "starting_structure": "a calculated one from the Alexandria database"}, "ground_state": {"method": "r²SCAN", "program": "dft", "energy_above_hull_meV_per_atom": 22, "magnetic_order": "none"}, "notes_on_the_results": {"notes": ["By Löwdin's projections, In's p orbital along the axis of Vzz holds 0.54 electrons, and the two across it 0.52 each on average. These counts move charge from anions to cations, so they compare only between sites with like neighbours, and to about 0.03 electron. In our tests an imbalance of under 0.2 electron followed the gradient poorly.", "At Ag, Sr and S, a coarser mesh of k-points may change the gradient by up to a quarter, or by 0.04 × 10²¹ V/m² where it is small."]}, "run_times": {"this_property": ["r²SCAN single point with electric field gradients (8 atoms, 13×13×13 k-mesh): 15 s on 16 vCPUs (AMD EPYC).", "r²SCAN single point with electric field gradients (8 atoms, 10×10×10 k-mesh): 27 s on 4 vCPUs (AMD EPYC).", "r²SCAN single point (8 atoms, 8×8×8 k-mesh): 21 s on 4 vCPUs (AMD EPYC).", "Together these used 7.2 vCPU-minutes."]}}